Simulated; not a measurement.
{"formula": "MgHg3S4", "space_group": "P-43m", "property": "pair of antisites", "of": {"defect": "Hg and Mg on each other's sites", "charge": 0}, "method": {"name": "r²SCAN+rVV10 supercell, relaxed in a fixed cell", "program": "dft", "known_error": "It wasn't checked against measurement; in our tests larger cells changed it by up to 0.52 eV, and may change it by more where the two atoms aren't neighbours or leave their sites."}, "notes": ["Two nearby atoms of unlike elements, from among Hg and Mg, were exchanged in a supercell of 64 atoms that repeats every 11.7 Å, and all atoms were relaxed in the fixed cell.", "Only the neutral defect was calculated, though in a crystal with a gap a charged one may cost less.", "The values leave out spin–orbit coupling.", "The remaining notes are on the crystal's structure and ground state.", "Without spin–orbit coupling, a narrow gap in r²SCAN+rVV10 of a compound of Sb, Te, Hg or Tl can be too wide as well as too narrow."], "values": {"energy_to_exchange_two_nearby_atoms_eV": -0.04}, "structure": {"cell": {"a": 5.83}, "sites": [["Mg", "1a", 0, 0, 0], ["Hg", "3c", 0, 0.5, 0.5], ["S", "4e", 0.2422, 0.2422, 0.2422]], "relaxed_in": "r²SCAN+rVV10", "starting_structure": "a calculated one from the Alexandria database"}, "ground_state": {"method": "r²SCAN+rVV10", "program": "dft", "energy_above_hull_meV_per_atom": 54, "magnetic_order": "none"}, "notes_on_the_results": {"notes": ["The pair is Hg–Mg (4.12 Å), whose exchange takes −0.04 eV. Since that is below zero, the crystal is lower with some atoms exchanged than in this order.", "The mean distance to the atoms that were nearest to each site goes from 2.55 to 2.45 Å with Mg on Hg's site (4 S) and from 2.45 to 2.55 Å with Hg on Mg's site (4 S).", "The crystal's gap in r²SCAN+rVV10 is 0.76 eV, and the swap leaves no level deep in it, and no free electrons or holes.", "A learned potential (PET-OMat) gave DFT its first guess, and found no other low minimum by pushing the atoms around this pair, leaving aside any in which it goes back."]}, "run_times": {"this_property": ["The learned potential PET-OMat, relaxations of a supercell with an antisite pair (64 atoms, 1 defect position): 32 s on 16 vCPUs (AMD EPYC).", "r²SCAN+rVV10 relaxation in a fixed cell (64 atoms, 2×2×2 k-mesh, 4 steps): 60 s on 16 vCPUs (Intel Xeon).", "r²SCAN+rVV10 relaxation in a fixed cell (64 atoms, 2×2×2 k-mesh, 4 steps): 5 s on one H100 GPU.", "r²SCAN+rVV10 single point, 4 runs: from 5 s (8 atoms, 4×4×4 k-mesh) to 3.3 min (64 atoms, 32 k-points) on 4 vCPUs, summing to 7.5 min.", "Together these used 54 vCPU-minutes and 5 s of an H100.", "Its runs, timed or not, include those on the perfect crystal."]}}